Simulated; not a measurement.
{"material": "Pnma GeSe(100) on P2₁2₁2 As₂SO₆(001)", "family": "junctions of semiconductors and insulators", "design": {"substrate": "As2SO6", "film": "GeSe", "fit": 1}, "method": "One abrupt interface between two stoichiometric slabs in vacuum, at 0 K, with the film strained to the substrate. Indices are on the axes of each space group's standard setting. Each crystal was relaxed beforehand in r²SCAN+rVV10 in VASP. The learned potential PET-MAD ranked its faces and endings, and with D3 chose the arrangement, and but for magnetic metals and some other magnets set the film's thinning and inner displacements and each slab's far face, which DFT holds as they are. r²SCAN+rVV10 in our DFT code (PAW, 480 eV, dipole correction) relaxed up to 6 Å on each side of the interface, and the same atoms of each slab alone, for up to three pairs of endings. The values are those of the pair with the highest work of separation less the cost of its two cuts, which is the potential's less what the bare slabs gain in DFT. Band edges are those of the unstrained bulk crystals in HSE06, plus any spin–orbit shift from r²SCAN in VASP, lined up by the atoms' potentials in each slab's middle, and followed to the interface along any field there.", "check_against_measurements": {"summary": "The valence offsets were compared with published measurements on 103 pairs, whatever face was measured, and the conduction offsets on 40, many of them derived from measured gaps. They were 0.91 and 0.93 eV off (root mean square). Half of the valence offsets were within 0.38 eV, but 19 missed by over 1 eV, and the worst by 3.9 eV. Sorted afterwards, those with a face that is said to be made neutral by a partly filled plane, or with a warning of a field, did no better than predicting no change, and those with a gap of over 6 eV were about 1.2 eV off. The work and the dipole are unchecked. About a fifth of the library was added after this comparison: most of its magnets, ordered alloys and semimetals, every crystal of over 24 atoms, and those with Pr, Nd or a noble gas.", "properties": {"valence offset": {"bar": "missed, with a mean error in a change of 0.92 eV, against a bar of 0.35 and 1.76 for predicting no change", "least_change_taken_as_resolved": "0.95 eV"}, "conduction offset": {"bar": "missed, with a mean error in a change of 0.70 eV, against a bar of 0.35 and 1.42 for predicting no change", "least_change_taken_as_resolved": "0.95 eV"}}}, "warnings": ["Nothing tests how far the two crystals would react in time, or whether this interface could be grown. Other faces, endings or oxygen contents can give very different values."], "caution": "Some of these results are doubtful; see the notes after them.", "substrate": {"formula": "As2SO6", "space_group": "P2_12_12", "lattice_lengths_A": [4.614, 11.477, 4.665], "face": "(001)", "cells_in_the_ending": 1, "outer_planes_before_relaxing": "O₂, As₂S at 0.8 Å, O₂ at 1.1 Å, O₄ at 1.7 Å", "on_the_relaxed_bare_face": "each element's outermost atom lies at a depth of 0.0 Å for O, 0.8 Å for S and 0.8 Å for As", "hse06_gap_eV": 5.72, "r2scan_rvv10_gap_without_spin_orbit_coupling_eV": 4.84, "spin_orbit_coupling_included": true, "bare_ionisation_energy_eV": 7.86, "bare_electron_affinity_eV": 2.14}, "film": {"formula": "GeSe", "space_group": "Pnma", "lattice_lengths_A": [10.904, 3.785, 4.571], "face": "(100)", "cells_in_the_ending": 1, "outer_planes_before_relaxing": "GeSe, GeSe at 2.6 Å", "on_the_relaxed_bare_face": "each element's outermost atom lies at a depth of 0.0 Å for Ge and 0.2 Å for Se", "note": "The lattice lengths are the unstrained crystal's, and the bare levels the strained film's.", "hse06_gap_eV": 1.33, "r2scan_rvv10_gap_without_spin_orbit_coupling_eV": 1.04, "spin_orbit_coupling_included": true, "bare_ionisation_energy_eV": 4.95, "bare_electron_affinity_eV": 3.62}, "fit": "3 cells of GeSe(100) on 1 of As₂SO₆(001), with [001] along [100], in 53.0 Å² and 132 atoms; the film is strained by +1.1% and +0.9% in the plane and −0.4% along its normal", "values": {"valence_offset_eV": 3.0, "conduction_offset_eV": -1.39, "work_of_separation_J_per_m2": 0.25, "shortest_distance_across_A": 3.03, "interface_dipole_eV": 0.09, "alignment": "straddling (type I), with the lower conduction edge in GeSe and the higher valence edge in GeSe"}, "standard_errors": {}, "definitions": {"valence_offset_eV": "The film's valence edge less the substrate's.", "conduction_offset_eV": "The film's conduction edge less the substrate's.", "work_of_separation_J_per_m2": "The energy to part the interface into two relaxed slabs, with the film still strained.", "shortest_distance_across_A": "The shortest distance between an atom of the substrate and one of the film.", "interface_dipole_eV": "How far joining raises the film's levels against the substrate's, from where a common vacuum level puts them."}, "search": ["the learned potential PET-MAD, with D3's dispersion, relaxed 32 placings, and has a work of separation of 0.28 J/m² for this one", "As₂SO₆ ends, before relaxing and in one cell of its face, in O₂, As₂S at 0.8 Å, O₂ at 1.1 Å, O₄ at 1.7 Å", "GeSe ends, before relaxing and in one cell of its face, in GeSe, GeSe at 2.6 Å"], "other_endings": [], "bonding": "shortest distance across 3.03 Å (Ge–O, the film's atom first); contacts within 1.17 times their covalent radii and 0.7 Å of both atoms' shortest: none", "structure": {"cell_A": [[4.614, 0.0, 0.0], [0.0, 11.477, 0.0], [0.0, 0.0, 60.48]], "symbols": "O O S As As O O O O O O O O As As S O O O O S As As O O O O O O O O As As S O O O O S As As O O O O O O O O As As S O O O O S As As O O O O O O O O As As S O O Ge Se Se Ge Ge Se Se Ge Ge Se Se Ge Ge Se Se Ge Ge Se Se Ge Ge Se Se Ge Ge Se Se Ge Ge Se Se Ge Ge Se Se Ge Ge Se Se Ge Ge Se Se Ge Ge Se Se Ge Ge Se Se Ge Ge Se Se Ge Ge Se Se Ge", "substrate_atoms": 72, "positions_from_the_learned_potential_A": [[2.85, 4.64, 7.9], [1.69, 6.8, 7.89], [2.29, 5.74, 8.65], [3.34, 2.29, 8.69], [1.27, 9.22, 8.68], [0.4, 2.79, 8.95], [4.21, 8.74, 8.95], [3.41, 6.27, 9.56], [1.24, 5.24, 9.66], [1.09, 10.94, 9.54], [3.56, 0.54, 9.51], [2.7, 2.99, 10.2], [1.91, 8.48, 10.17], [1.04, 3.54, 10.46], [3.58, 7.93, 10.44], [0.0, 0.01, 10.47], [0.57, 1.08, 11.26], [4.02, 10.43, 11.25], [2.89, 4.67, 12.56], [1.73, 6.8, 12.56], [2.31, 5.74, 13.34], [3.38, 2.21, 13.41], [1.23, 9.27, 13.41], [0.43, 2.75, 13.69], [4.18, 8.73, 13.69], [3.38, 6.26, 14.28], [1.23, 5.21, 14.28], [1.08, 10.95, 14.31], [3.54, 0.53, 14.31], [2.74, 2.99, 14.9], [1.87, 8.48, 14.9], [1.08, 3.53, 15.18], [3.54, 7.95, 15.18], [0.0, 0.0, 15.25], [0.58, 1.07, 16.03], [4.04, 10.41, 16.03], [2.88, 4.67, 17.23], [1.73, 6.81, 17.23], [2.31, 5.74, 18.01], [3.38, 2.21, 18.07], [1.23, 9.27, 18.07], [0.43, 2.75, 18.35], [4.18, 8.73, 18.35], [3.38, 6.26, 18.94], [1.23, 5.21, 18.94], [1.08, 10.95, 18.97], [3.54, 0.53, 18.97], [2.74, 2.99, 19.57], [1.87, 8.48, 19.57], [1.08, 3.53, 19.84], [3.54, 7.95, 19.84], [0.0, 0.0, 19.91], [0.58, 1.07, 20.7], [4.03, 10.41, 20.69], [2.87, 4.65, 22.05], [1.69, 6.77, 22.05], [2.3, 5.73, 22.83], [3.34, 2.24, 22.79], [1.28, 9.25, 22.82], [0.38, 2.79, 23.08], [4.22, 8.73, 23.08], [3.42, 6.28, 23.72], [1.27, 5.21, 23.83], [1.11, 10.93, 23.7], [3.56, 0.51, 23.56], [2.69, 2.93, 24.33], [1.91, 8.48, 24.32], [1.03, 3.46, 24.6], [3.58, 7.99, 24.58], [4.59, 11.47, 24.57], [0.52, 1.08, 25.36], [3.96, 10.42, 25.34], [1.51, 2.88, 52.59], [3.22, 0.97, 52.37], [0.92, 2.88, 50.13], [3.83, 0.97, 49.9], [2.72, 2.88, 47.11], [1.03, 0.96, 46.83], [3.34, 2.88, 44.63], [0.42, 0.97, 44.35], [1.52, 2.86, 41.68], [3.21, 0.96, 41.4], [0.91, 2.87, 39.19], [3.83, 0.95, 38.92], [2.72, 2.88, 36.25], [1.03, 0.96, 35.97], [3.34, 2.88, 33.76], [0.42, 0.97, 33.48], [1.55, 2.88, 30.7], [3.25, 0.96, 30.49], [0.94, 2.87, 28.23], [3.85, 0.95, 27.99], [1.51, 6.7, 52.59], [3.22, 4.79, 52.37], [0.92, 6.71, 50.13], [3.83, 4.79, 49.9], [2.72, 6.71, 47.11], [1.03, 4.79, 46.83], [3.34, 6.7, 44.63], [0.42, 4.8, 44.35], [1.52, 6.69, 41.68], [3.21, 4.78, 41.4], [0.91, 6.7, 39.19], [3.83, 4.78, 38.92], [2.72, 6.71, 36.25], [1.03, 4.79, 35.97], [3.34, 6.7, 33.76], [0.42, 4.8, 33.48], [1.53, 6.7, 30.64], [3.26, 4.8, 30.44], [0.93, 6.71, 28.17], [3.85, 4.77, 27.99], [1.51, 10.53, 52.59], [3.22, 8.62, 52.37], [0.92, 10.53, 50.13], [3.83, 8.62, 49.9], [2.72, 10.53, 47.11], [1.03, 8.62, 46.83], [3.34, 10.53, 44.63], [0.42, 8.62, 44.35], [1.52, 10.52, 41.68], [3.21, 8.61, 41.4], [0.91, 10.52, 39.19], [3.83, 8.6, 38.92], [2.72, 10.53, 36.25], [1.03, 8.62, 35.97], [3.34, 10.53, 33.76], [0.42, 8.62, 33.48], [1.54, 10.54, 30.7], [3.24, 8.61, 30.49], [0.95, 10.53, 28.23], [3.83, 8.65, 28.03]], "relaxed_positions_A": [[2.85, 4.64, 7.9], [1.69, 6.8, 7.89], [2.29, 5.74, 8.65], [3.34, 2.29, 8.69], [1.27, 9.22, 8.68], [0.4, 2.79, 8.95], [4.21, 8.74, 8.95], [3.41, 6.27, 9.56], [1.24, 5.24, 9.66], [1.09, 10.94, 9.54], [3.56, 0.54, 9.51], [2.7, 2.99, 10.2], [1.91, 8.48, 10.17], [1.04, 3.54, 10.46], [3.58, 7.93, 10.44], [0.0, 0.01, 10.47], [0.57, 1.08, 11.26], [4.02, 10.43, 11.25], [2.89, 4.67, 12.56], [1.73, 6.8, 12.56], [2.31, 5.74, 13.34], [3.38, 2.21, 13.41], [1.23, 9.27, 13.41], [0.43, 2.75, 13.69], [4.18, 8.73, 13.69], [3.38, 6.26, 14.28], [1.23, 5.21, 14.28], [1.08, 10.95, 14.31], [3.54, 0.53, 14.31], [2.74, 2.99, 14.9], [1.87, 8.48, 14.9], [1.08, 3.53, 15.18], [3.54, 7.95, 15.18], [0.0, 0.0, 15.25], [0.58, 1.07, 16.03], [4.04, 10.41, 16.03], [2.88, 4.67, 17.23], [1.73, 6.81, 17.23], [2.31, 5.74, 18.01], [3.38, 2.21, 18.07], [1.23, 9.27, 18.07], [0.43, 2.75, 18.35], [4.18, 8.73, 18.35], [3.38, 6.26, 18.94], [1.23, 5.21, 18.94], [1.08, 10.95, 18.97], [3.54, 0.53, 18.97], [2.74, 2.99, 19.57], [1.87, 8.48, 19.57], [1.08, 3.53, 19.84], [3.54, 7.95, 19.84], [0.0, 0.0, 19.91], [0.58, 1.07, 20.69], [4.03, 10.41, 20.69], [2.87, 4.65, 22.0], [1.72, 6.78, 22.01], [2.32, 5.72, 22.79], [3.38, 2.23, 22.77], [1.27, 9.23, 22.78], [0.42, 2.79, 23.06], [4.22, 8.7, 23.06], [3.41, 6.26, 23.7], [1.27, 5.2, 23.77], [1.11, 10.92, 23.62], [3.58, 0.52, 23.55], [2.73, 2.93, 24.32], [1.92, 8.48, 24.3], [1.08, 3.46, 24.59], [3.58, 7.98, 24.56], [4.62, 11.46, 24.53], [0.59, 1.06, 25.31], [4.02, 10.4, 25.29], [1.54, 2.88, 52.51], [3.25, 0.97, 52.29], [0.95, 2.89, 50.05], [3.86, 0.97, 49.82], [2.75, 2.89, 47.03], [1.06, 0.97, 46.75], [3.37, 2.88, 44.54], [0.45, 0.98, 44.27], [1.55, 2.87, 41.6], [3.24, 0.97, 41.32], [0.94, 2.88, 39.11], [3.86, 0.96, 38.83], [2.75, 2.89, 36.16], [1.06, 0.97, 35.89], [3.37, 2.88, 33.68], [0.45, 0.98, 33.4], [1.53, 2.89, 30.68], [3.23, 0.97, 30.47], [0.92, 2.88, 28.2], [3.8, 0.97, 27.99], [1.54, 6.71, 52.51], [3.25, 4.8, 52.29], [0.95, 6.71, 50.05], [3.86, 4.8, 49.82], [2.75, 6.71, 47.03], [1.06, 4.8, 46.75], [3.37, 6.71, 44.54], [0.45, 4.8, 44.27], [1.55, 6.7, 41.6], [3.24, 4.79, 41.32], [0.94, 6.7, 39.11], [3.86, 4.78, 38.83], [2.75, 6.71, 36.16], [1.06, 4.8, 35.89], [3.37, 6.71, 33.68], [0.45, 4.8, 33.4], [1.52, 6.7, 30.62], [3.24, 4.8, 30.41], [0.91, 6.73, 28.13], [3.83, 4.79, 27.96], [1.54, 10.53, 52.51], [3.25, 8.62, 52.29], [0.95, 10.54, 50.05], [3.86, 8.62, 49.82], [2.75, 10.54, 47.03], [1.06, 8.62, 46.75], [3.37, 10.53, 44.54], [0.45, 8.63, 44.27], [1.55, 10.52, 41.6], [3.24, 8.62, 41.32], [0.94, 10.53, 39.11], [3.86, 8.61, 38.83], [2.75, 10.54, 36.16], [1.06, 8.62, 35.89], [3.37, 10.53, 33.68], [0.45, 8.63, 33.4], [1.52, 10.54, 30.69], [3.23, 8.61, 30.47], [0.92, 10.54, 28.22], [3.81, 8.67, 28.03]], "largest_force_eV_per_A": 0.145}, "notes_on_the_results": {"warnings": ["The calculated cell of GeSe differs in shape from its measured one by over 5%, so the fit and the strains may not be the real crystal's."]}, "run_times": ["structure search with the learned potential PET-MAD and D3 (132 atoms): 421 s on 16 vCPUs (AMD EPYC).", "r²SCAN+rVV10 potentials and edges of a bulk crystal in our DFT code, 2 runs (8 to 18 atoms): 7 to 10 s each on 16 vCPUs (AMD EPYC, Intel Xeon).", "HSE06 band edges of a bulk crystal in our DFT code, 2 runs (8 to 18 atoms): 10 to 16 s each on 16 vCPUs (AMD EPYC).", "r²SCAN+rVV10 relaxation of a slab in our DFT code, 3 runs (60 to 132 atoms): 56 to 704 s each on 16 vCPUs (AMD EPYC, Intel Xeon).", "r²SCAN+rVV10 single point of a slab in our DFT code, 3 runs (60 to 132 atoms): 43 to 213 s each on 16 vCPUs (AMD EPYC, Intel Xeon)."]}